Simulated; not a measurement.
{"title": "the first reaction of Cl₂ near the Si–Si chain bond of (*Si)(*SiH)₂SiH, on Si(110), with one H on each top Si atom", "sort": "an etchant's first reaction at a bond", "process": "chemical etching, by neutral molecules or atoms in a vacuum, with no ions, light or solvent", "equation": "the surface + Cl₂(g) → Cl (on a further Si50) + Cl (on the site's own Si49 and its neighbour H73), with the surface's Si49–H73 parted", "notation": "A star marks an atom that is bound to the rest of the solid, a dot a dangling bond, and (g) one molecule or atom in the gas.", "surface": "Si(110), with one H on each top Si atom.", "molecules": ["Cl₂, chlorine"], "method": {"slab": "The slab was cut from the bulk crystal, with 5 atomic layers and an H-capped back. The lowest layer and its H are held. For this record DFT relaxed all but the 24 held atoms of the slab's 84 (Si₆₀H₂₄), in a periodic cell of 11.53 by 10.87 Å at 90° (1.25 nm²) that is 27.5 Å high. The cell's sides and the held atoms' places were set beforehand, with our DFT code, another plane-wave PAW code.", "dft": "Plane-wave PAW DFT in VASP 6.6.1, with a cutoff of 500 eV, a 2×2 mesh of k-points shifted from Γ by 0.5 and 0.5 of a step, Gaussian smearing of 0.01 eV and a dipole correction. Each gas is one molecule in a box, at the same cutoff. The PAW datasets are VASP's Cl_h, H_GW and Si, whose projectors are applied in real space on slabs. Structures were converged on r²SCAN+rVV10's own forces, to 0.03 eV/Å unless a doubt says otherwise, by our optimiser, in which a learned potential only chooses the next point. Each energy is then a single point from a fresh start, with its total moment held at a whole number. Where a closed shell on a slab had orbitals that polarise easily, or a narrow gap, a start with opposed moments was tried too, and a triplet if that won, if the gap was narrow or, in r²SCAN+rVV10, if one atom had filled and empty levels close together. A molecule with a small gap was tried at other total moments. Other methods began from r²SCAN+rVV10's moments, and on a slab kept an open shell's total. The lowest state is given, and that search can miss a lower one. The values in HSE06-D3(BJ), rev-vdW-DF2 and RPBE are such single points on r²SCAN+rVV10's structures, and not those methods' own minima or saddles. RPBE has no dispersion term, so can put a state that dispersion binds, as it does a large adsorbed molecule, far too high. Short launches in RPBE start each run, seed its spins, and print the charges of r²SCAN+rVV10's orbitals, which they then hold still. Their energies and forces, of which VASP can warn, aren't used. HSE06's exact exchange is on VASP's coarser grid (PRECFOCK = Fast), which by an estimate puts about 1% of such cases off by 0.02 to 0.05 eV, or over 10% of a small value.", "search": "Paths were searched with the potential PET-MAD (PET-MAD-S 1.6, learned from r²SCAN without spin), with D3(BJ) added. From 5 choices of reacting atoms it relaxed 124 poses with the bonds half made, tried to climb from 20 of them to saddles, and drove the bonds from 10 other starts, and found 16 paths, repeats included. The choices were of these sorts: end on; side on. 4 of the lowest paths were then tried in DFT. Each saddle has a negative curvature in DFT, and was followed down on both sides. A lower path, or another reaction altogether, may exist. Any barrier between the gas and the path's start wasn't searched for in DFT. Beside those counts, a second search from 35 new starts, with another learned potential, offered DFT no further path. Paths that begin after some other reaction were refused. ", "zero_point_terms": "They are harmonic, from the vibrations of 16 atoms at and around the reacting bonds, with all the others held. DFT's are from central differences of 0.03 Å, which soften the turning of an X–H, so that a free H₂'s or HF's reads up to about 200i cm⁻¹. "}, "known_errors": ["Where 17 saddles from the same search were set against experiments, mostly for small molecules on silicon and metals, r²SCAN+rVV10's energy from the gas was off by 0.38 eV on average (70% of their mean size), and too low in 16. Against seven measured activation energies of eliminations from silanes, halodisilanes and germanes in the gas, r²SCAN+rVV10 with zero-point terms was off by 0.18 eV on average (8%), and missed our mark on the changes between like reactions (0.28 eV off, or about 100% of their mean size). On those molecules ωB97M-V (7%) and CCSD(T) (5%) met our marks. The highest step of one atom's removal didn't predict the measured activation energies of eight whole etches of Si and SiO₂, and missed our mark. Three of those, all by halogens or their atoms, had a stage for which no path to a stable product was found, and the other five were off by 0.8 eV on average (about 80%). These checks, and any counts of repeated searches, are from calculations in our DFT code, another code. The quickest 26 of 28 steps that were searched afresh in both codes had the same sort of outcome, though in one a search found only a part of the path. Their r²SCAN+rVV10 barriers and other energies differed by a mean 0.018 eV (under 2%), and by at most 0.05 eV but for two reaction energies (0.13 and 0.28 eV), whose searches probably found different products. The other 2 weren't compared.", "In a random 44 steps with a whole barrier, a harder search from another seed moved that by a mean 0.04 eV (3%), and lowered no highest saddle by over 0.05 eV, but in two it found only a barrier 0.3 or 0.5 eV (5 or 48%) higher. Of eight with a partial or stray path, it lowered one by 1.05 eV (75% of those barriers' mean). Of 11 with no barrier, it gave a saddle in one. ", "Energies are electronic ones, extrapolated to no smearing, with no zero-point, thermal or entropy terms and no spin–orbit coupling. They hold for this slab and coverage, and the slab's size wasn't varied for this case.", "Only this bond was searched, so the etchant may react more easily at another. "], "doubts": ["Some of these results are doubtful; see the notes after them."], "reacting_bonds": {"mechanism_searched": "A search for the cleavage of just this bond found no path from the whole etchant and surface. So this one asked only for one Cl–Cl bond's parting beside it, and the equation tells what followed.", "bonds_to_break": ["Cl85–Cl86"], "other_pairs_that_may_bond_or_part": ["Si49–H73", "Si49–Cl85", "Si50–Cl86", "H73–Cl85"]}, "outcome": "One saddle was found on the path. At the path's end H73–Cl85 is a whole molecule, which only leans on Si49, 2.6 Å away. ", "values": [{"quantity": "barrier", "definition": "The energy of the saddle less that of the path's start.", "eV": {"r²SCAN+rVV10": 0.27, "HSE06-D3(BJ)": 0.47, "rev-vdW-DF2": 0.23, "RPBE": 0.66}, "agreement": "The slab's 3 methods with dispersion span 0.24 eV, or 89% of r²SCAN+rVV10's value.", "zero_point_term_to_add_eV": {"r²SCAN+rVV10": -0.03}}, {"quantity": "saddle's energy from the gas", "definition": "The energy of the saddle less that of the reactants apart. It's negative where the saddle lies below the gas's level.", "eV": {"r²SCAN+rVV10": 0.08, "HSE06-D3(BJ)": 0.28, "rev-vdW-DF2": 0.0, "RPBE": 0.67}, "agreement": "The slab's 3 methods with dispersion span 0.28 eV. RPBE, without dispersion, has the same sign as r²SCAN+rVV10.", "zero_point_term_to_add_eV": {"r²SCAN+rVV10": -0.03}}, {"quantity": "reverse barrier", "definition": "The energy of the saddle less that of the path's end.", "eV": {"r²SCAN+rVV10": 0.55, "HSE06-D3(BJ)": 0.7, "rev-vdW-DF2": 0.5, "RPBE": 0.6}, "agreement": "The slab's 3 methods with dispersion span 0.20 eV, or 36% of r²SCAN+rVV10's value.", "zero_point_term_to_add_eV": {"r²SCAN+rVV10": -0.04}}, {"quantity": "adsorption energy", "definition": "The energy of the path's start less that of the reactants apart. It's negative where the gas binds, before it reacts. Only places near the reacting sites were searched.", "eV": {"r²SCAN+rVV10": -0.19, "HSE06-D3(BJ)": -0.19, "rev-vdW-DF2": -0.23, "RPBE": 0.02}, "agreement": "The slab's 3 methods with dispersion agree on the sign, and span 0.04 eV, or 21% of r²SCAN+rVV10's value.", "zero_point_term_to_add_eV": {"r²SCAN+rVV10": 0.0}}, {"quantity": "reaction energy", "definition": "The energy of the path's end less that of the reactants apart. It's negative where the step releases energy. The product is the minimum in which this path ends, and may not be the lowest.", "eV": {"r²SCAN+rVV10": -0.46, "HSE06-D3(BJ)": -0.42, "rev-vdW-DF2": -0.5, "RPBE": 0.07}, "agreement": "The slab's 3 methods with dispersion agree on the sign, and span 0.08 eV, or 17% of r²SCAN+rVV10's value. RPBE, without dispersion, has the opposite sign to r²SCAN+rVV10.", "zero_point_term_to_add_eV": {"r²SCAN+rVV10": 0.01}}], "rate_constants": {"about": "log₁₀ of rates in s⁻¹ over one saddle at one site, by harmonic transition-state theory. Each takes its method's energies, and r²SCAN+rVV10's quantum vibrations of the atoms that the zero-point terms cover, with those under 50 cm⁻¹ raised to that. The spread is that of the methods with dispersion. It isn't the whole error, since tunnelling, other paths, anharmonic motion and the other atoms' entropy are left out. None is given where a barrier is too low for the theory, or from a molecule that the method binds by under 3kT. They haven't been checked against measurements, and aren't rates of growth or etching.", "tables": [{"of": "From the gas over the saddle. It's for a free site and an ideal gas at 1 Torr, and holds while adsorbed molecules mostly desorb again. None is given where they would mostly fill the site.", "rates": [{"celsius": 25, "log10_per_second": {"r²SCAN+rVV10": 1.3, "HSE06-D3(BJ)": -2.0, "rev-vdW-DF2": 2.7, "RPBE": -8.6}, "spread_in_decades": 4.7}, {"celsius": 250, "log10_per_second": {"r²SCAN+rVV10": 2.1, "HSE06-D3(BJ)": 0.2, "rev-vdW-DF2": 2.9, "RPBE": -3.5}, "spread_in_decades": 2.7}, {"celsius": 600, "log10_per_second": {"r²SCAN+rVV10": 2.7, "HSE06-D3(BJ)": 1.6, "rev-vdW-DF2": 3.2, "RPBE": -0.7}, "spread_in_decades": 1.6}]}, {"of": "From the path's start over the saddle. The molecule can desorb instead, so this doesn't rank gases by how readily they react.", "rates": [{"celsius": 25, "log10_per_second": {"r²SCAN+rVV10": 8.1, "HSE06-D3(BJ)": 4.9, "rev-vdW-DF2": 8.9, "RPBE": null}, "spread_in_decades": 4.0}, {"celsius": 250, "log10_per_second": {"r²SCAN+rVV10": 10.0, "HSE06-D3(BJ)": 8.2, "rev-vdW-DF2": 10.5, "RPBE": null}, "spread_in_decades": 2.3}, {"celsius": 600, "log10_per_second": {"r²SCAN+rVV10": null, "HSE06-D3(BJ)": null, "rev-vdW-DF2": 11.3, "RPBE": null}}]}, {"of": "Backwards from the path's end over the saddle.", "rates": [{"celsius": 25, "log10_per_second": {"r²SCAN+rVV10": 3.3, "HSE06-D3(BJ)": 0.6, "rev-vdW-DF2": 4.0, "RPBE": 2.4}, "spread_in_decades": 3.4}, {"celsius": 250, "log10_per_second": {"r²SCAN+rVV10": 6.9, "HSE06-D3(BJ)": 5.4, "rev-vdW-DF2": 7.3, "RPBE": 6.4}, "spread_in_decades": 1.9}, {"celsius": 600, "log10_per_second": {"r²SCAN+rVV10": 8.8, "HSE06-D3(BJ)": 7.9, "rev-vdW-DF2": 9.1, "RPBE": 8.5}, "spread_in_decades": 1.2}]}]}, "states": {"about": "All of these are r²SCAN+rVV10's, unless a key names another method. An atom's number is its place in the cell, and a bonded neighbour is any atom within about 1.3 times the sum of the covalent radii, which at a saddle can be a mere contact. Energies count from the surface before the step, with any arriving gas far away. An imaginary wavenumber is from DFT's curvature along a direction that the optimiser's model gave, so its size is roughly a lower limit. Stiff vibrations are the harmonic ones above 1300 cm⁻¹, of the atoms around the reacting bonds alone. A slab's gap and edges are those of the whole thin slab at its k-points, surface states and underside included, so they aren't the material's own. Those points omit Γ, so they can overstate even the slab's gap, and serve only to compare states. Where a molecule has no bound empty level, its LUMO is a state of its box. The dipole is the whole cell's, and is positive where its positive end is on top. Bader's charges are left out where their basins were doubtful, and on a slab with covalent bonds between like atoms, where their signs can mislead. Hirshfeld's are on another scale, and are usually several times smaller. ", "in_order": [{"state": "the surface before the step", "is": "a minimum", "lengths_Å": {"Si49–H73": 1.49}, "stiff_vibrations_per_cm": [2141, 2145, 2146, 2146, 2149, 2156], "bonded_neighbours_Å": {"Si49": "H73 1.49, Si56 2.34, Si58 2.34, Si46 2.35", "Si50": "H74 1.49, Si57 2.34, Si55 2.34, Si45 2.35", "H73": "Si49 1.49"}, "hirshfeld_charges_e": {"Si49": 0.07, "Si50": 0.07, "H73": -0.07}, "gap_eV": {"r²SCAN+rVV10": 2.07, "HSE06-D3(BJ)": 2.51}, "band_edges_from_the_vacuum_eV": {"r²SCAN+rVV10": {"highest_filled": -5.31, "lowest_empty": -3.23}, "HSE06-D3(BJ)": {"highest_filled": -5.54, "lowest_empty": -3.03}}, "dipole_e_Å": 0.0}, {"state": "the arriving gas", "is": "a molecule of Cl₂", "lengths_Å": {"Cl85–Cl86": 1.99}, "bonded_neighbours_Å": {"Cl85": "Cl86 1.99", "Cl86": "Cl85 1.99"}, "hirshfeld_charges_e": {"Cl85": 0.0, "Cl86": 0.0}, "homo_lumo_gap_eV": {"r²SCAN+rVV10": 3.5, "HSE06-D3(BJ)": 4.8}}, {"state": "the path's start", "is": "a minimum", "energy_eV": -0.19, "lengths_Å": {"Cl85–Cl86": 2.03, "Si49–H73": 1.51, "Si49–Cl85": 3.58, "Si50–Cl86": 6.06, "H73–Cl85": 2.13}, "stiff_vibrations_per_cm": [2022, 2146, 2152, 2153, 2154, 2158], "bonded_neighbours_Å": {"Si49": "H73 1.51, Si56 2.34, Si46 2.34, Si58 2.34", "Si50": "H74 1.49, Si57 2.35, Si55 2.35, Si45 2.35", "H73": "Si49 1.51", "Cl85": "Cl86 2.03", "Cl86": "Cl85 2.03"}, "hirshfeld_charges_e": {"Si49": 0.07, "Si50": 0.07, "H73": -0.08, "Cl85": 0.02, "Cl86": -0.04}, "gap_eV": {"r²SCAN+rVV10": 1.49, "HSE06-D3(BJ)": 2.16}, "dipole_e_Å": -0.2}, {"state": "the saddle", "is": "a saddle", "energy_eV": 0.08, "lengths_Å": {"Cl85–Cl86": 2.51, "Si49–H73": 1.84, "Si49–Cl85": 2.7, "Si50–Cl86": 3.24, "H73–Cl85": 1.42}, "stiff_vibrations_per_cm": [1772, 2163, 2163, 2187, 2219, 2219], "bonded_neighbours_Å": {"Si49": "H73 1.84, Si58 2.33, Si56 2.33, Si46 2.34, Cl85 2.70", "Si50": "H74 1.49, Si57 2.34, Si55 2.34, Si45 2.39", "H73": "Cl85 1.42, Si49 1.84", "Cl85": "H73 1.42, Cl86 2.51, Si49 2.70", "Cl86": "Cl85 2.51"}, "hirshfeld_charges_e": {"Si49": 0.1, "Si50": 0.07, "H73": 0.03, "Cl85": 0.07, "Cl86": -0.3}, "gap_eV": {"r²SCAN+rVV10": 1.55, "HSE06-D3(BJ)": 1.98}, "dipole_e_Å": -0.66}, {"state": "the path's end", "is": "a minimum", "energy_eV": -0.46, "lengths_Å": {"Cl85–Cl86": 3.51, "Si49–H73": 2.86, "Si49–Cl85": 2.56, "Si50–Cl86": 2.27, "H73–Cl85": 1.29}, "stiff_vibrations_per_cm": [2139, 2141, 2142, 2144, 2156, 2865], "bonded_neighbours_Å": {"Si49": "Si46 2.32, Si56 2.33, Si58 2.33, Cl85 2.56", "Si50": "H74 1.49, Cl86 2.27, Si57 2.35, Si55 2.35, Si45 2.68", "H73": "Cl85 1.29", "Cl85": "H73 1.29, Si49 2.56", "Cl86": "Si50 2.27"}, "hirshfeld_charges_e": {"Si49": 0.11, "Si50": 0.09, "H73": 0.15, "Cl85": 0.15, "Cl86": -0.26}, "gap_eV": {"r²SCAN+rVV10": 1.27, "HSE06-D3(BJ)": 1.7}, "dipole_e_Å": -0.09}]}, "structures": {"about": "Positions in Å of the reacting groups and the atoms that hold them, with the vacuum along +z. The minima and saddles are r²SCAN+rVV10's. The slab is periodic in its plane, so two bonded atoms may be printed a cell apart.", "the path's start": "Si45 5.77 -2.71 12.97; Si46 5.77 2.71 12.94; Si49 5.77 4.10 14.83; Si50 5.77 -1.34 14.88; Si55 3.84 0.00 14.87; Si56 3.84 5.43 14.87; Si57 7.69 0.00 14.87; Si58 7.69 5.43 14.87; H73 5.76 3.18 16.02; H74 5.77 -2.22 16.09; Cl85 5.78 2.59 18.07; Cl86 5.80 1.94 19.98", "the saddle": "Si45 5.77 -2.64 13.02; Si46 5.77 2.66 12.95; Si49 5.77 4.23 14.69; Si50 5.77 -1.29 15.00; Si55 3.80 -0.01 14.91; Si56 3.80 5.47 14.85; Si57 7.73 -0.01 14.91; Si58 7.73 5.47 14.85; H73 5.76 3.93 16.51; H74 5.77 -2.27 16.11; Cl85 5.77 2.55 16.80; Cl86 5.76 0.27 17.85", "the path's end": "Si45 5.77 -2.49 13.14; Si46 5.77 2.63 12.92; Si49 5.77 4.25 14.58; Si50 5.77 -1.16 15.46; Si55 3.80 0.00 14.93; Si56 3.81 5.48 14.82; Si57 7.73 0.00 14.93; Si58 7.73 5.48 14.82; H73 5.80 4.17 17.44; H74 5.77 -2.56 15.96; Cl85 5.77 3.03 16.83; Cl86 5.77 -0.39 17.59"}, "notes_on_the_results": {"doubts": ["Another proposed path, which might be lower, came to nothing in DFT. It reacted in another way first."]}, "run_times": ["search for the step's paths with the learned potential PET-MAD and D3(BJ), 2 runs (86 atoms): 2,978 to 3,521 s each on 16 vCPUs (AMD EPYC).", "starts for a second search with the learned potential PET-MAD and D3(BJ), 2 runs (86 atoms): 125 to 201 s each on 8 vCPUs (AMD EPYC).", "searches for saddles and their ends with a learned potential, and not DFT, 2 runs (86 atoms): 139 to 203 s each on one shared H100.", "search for the lowest product with the learned potential PET-MAD and D3(BJ) (86 atoms): 143 s on 16 vCPUs (AMD EPYC).", "single points of a molecule or a capped cluster in HSE06-D3(BJ), ωB97M-V, r²SCAN+rVV10, in a triple-zeta basis, in PySCF, 3 runs (2 to 25 atoms): 11 to 322 s each on 8 vCPUs (AMD EPYC, Intel Xeon).", "CCSD(T) of a molecule or a capped cluster in a triple-zeta basis, with MP2 in a quadruple-zeta one, in PySCF, 2 runs (23 to 25 atoms): 371 to 1,093 s each on 16 vCPUs (AMD EPYC).", "CCSD(T) of a molecule or a capped cluster in a triple-zeta basis, with MP2 in a quadruple-zeta one, in PySCF (2 atoms): 8 s on 8 vCPUs (Intel Xeon).", "search for open lines to the bond with the learned potential PET-MAD and D3(BJ) (86 atoms): 371 s on 16 vCPUs (Intel Xeon).", "search for an intact product with the learned potential PET-MAD and D3(BJ) (86 atoms): 299 s on 16 vCPUs (AMD EPYC)."]}